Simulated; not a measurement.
{"title": "Diffusion of Na through Ru, by vacancies", "series": ["Guests in Ru, on the host's site", "Na in elemental metals, on the host's site"], "method": "Plane-wave PAW DFT in our DFT code, in a neutral periodic cell of the ideal crystal, of fixed size, at 0 K, with no zero-point energy or spin–orbit coupling. The learned potential PET-OMat-S 1.0 proposed starting structures, and gives none of the values. r²SCAN relaxed them with quicker settings: a 3×3×2 k-mesh, a smearing of 0.2 eV, coarser grids, larger cores for a host's late metals, and plane waves that fade out around 390 eV. r²SCAN's energies are single points at those structures, on a 6×6×5 mesh (interpolated from a coarser one) with that cutoff at 450 eV and a search for lower electronic and magnetic states, and are extrapolated from a smearing of 0.1 eV to none. PBEsol, RPBE and optB86b-vdW gave single points on the coarse mesh, with spin only where r²SCAN has moments and with those structures stretched to each one's own lattice, and take r²SCAN's correction for the mesh.", "search": "The potential found 7 forms and tried 48 paths between them. r²SCAN then made 9 relaxations, screened the saddles that could matter by single points, and made 11 climbing-image elastic bands, from bent starts. No saddle's vibrations were calculated. The search allows one vacancy, within 4.8 Å of the guest, and at most one host atom on a wrong site, so it leaves out clusters of vacancies. This is diffusion through the perfect lattice, while in a real film grain boundaries are often much faster.", "definitions": "The migration barrier is the highest saddle of the lowest path found on which the guest can travel without end, over the defect's lowest form. The pair has to travel as a whole, so the vacancy must also get round the guest, or leave it and come back. A binding energy is positive where the two attract. The activation energies are the highest saddle over the lone guest on its site, with and without the cost of making the vacancy, and hold at low temperature while few guests are paired. But where a vacancy costs less than the binding energy, most guests on these sites are paired in equilibrium, so the one with equilibrium vacancies counts from the pair, and equals the migration barrier. Clusters aren't allowed for. A guest that prefers another sort of site has to pay that difference too. A removed host atom joins the host. A relaxation volume is by how much the defect would swell the crystal at a fixed shape (which the bulk modulus also assumes), and directions are on the conventional cell's three axes.", "known_errors": "Against measurements, the main method's activation energies were 7% off on average (0.23 eV, and at worst 32% too low, for Pt in Pt) for self-diffusion in 9 metals, and 6% off on average (0.22 eV, and at worst 17% too high, for Al in Zr) for 14 solutes in Ni, W, Ti and Zr. Differences between guests in one host were off by 0.28 eV, which is 74% of their mean size, and 10 of the 11 over 0.3 eV had the right sign. That misses our mark for the differences. The barrier wasn't checked apart from the other terms. In tests, a final mesh 1.6 times as dense moved 9 barriers by 0.01 eV on average (0.4% of their size, and 0.03 eV at most), and 21 vacancies' formation energies by 0.03 eV on average (1.4% of their size, and 0.13 eV at most). Cells of twice the size moved 14 barriers by 0.09 eV on average (3.0% of their size, and 0.39 eV at most), and 12 vacancies' formation energies by 0.07 eV on average (2.3% of their size, and 0.29 eV at most). VASP in our DFT code's place moved 7 barriers by 0.01 eV on average (0.3% of their size, and 0.02 eV at most), and 4 vacancies' formation energies by 0.01 eV on average (0.3% of their size, and 0.02 eV at most). The search can miss a lower path or form. Of 53 routes that a test searched again, twice as hard and with other potentials, 4 ended with a saddle or a resting form over 0.1 eV lower, and 2 with one that much higher, by up to 23% of the barrier. Binding energies are less sure in proportion. The denser mesh moved 7 of them by 0.03 eV on average (9% of their size, and 0.06 eV at most), and the larger cells moved 10 by 0.04 eV (10%, and 0.14 eV at most).", "host": {"name": "Ru", "structure": "hexagonal close-packed", "space_group": "P6_3/mmc (194)", "r²SCAN lattice constants, Å": [2.704, 2.704, 4.263], "r²SCAN bulk modulus, GPa": 338, "supercell": "96 sites, at least 10.82 Å from their images"}, "values": {"migration barrier, eV": {"r²SCAN": 2.22, "PBEsol": 2.32, "RPBE": 2.05, "optB86b-vdW": 2.18}, "vacancy's formation energy, eV": {"r²SCAN": 2.82, "PBEsol": 3.04, "RPBE": 2.65, "optB86b-vdW": 2.93}, "activation energy with equilibrium vacancies, eV": {"r²SCAN": 4.55, "PBEsol": 4.84, "RPBE": 4.19, "optB86b-vdW": 4.62}, "binding energy of the lowest pair, eV": {"r²SCAN": 0.48, "PBEsol": 0.52, "RPBE": 0.5, "optB86b-vdW": 0.49}, "activation energy at a fixed concentration of vacancies, eV": {"r²SCAN": 1.74, "PBEsol": 1.8, "RPBE": 1.54, "optB86b-vdW": 1.69}, "r²SCAN binding energy of a pair 4.26 Å apart, partly with the quicker settings, eV": 0.02, "the path's highest hop that moves the guest": {"in which": "the guest moves 2.1 Å", "its top over the lowest pair, eV": {"r²SCAN": 0.4, "PBEsol": 0.42, "RPBE": 0.38, "optB86b-vdW": 0.42}}, "directions": "That barrier is for travel in all three dimensions.", "agreement": "r²SCAN, PBEsol, RPBE and optB86b-vdW put the migration barrier from 2.05 to 2.32 eV, a spread of 12% of r²SCAN's value."}, "rates": {"about": "Each is log₁₀ of a rate in s⁻¹, as ν exp(−E/kT) with that functional's energy. ν is 4.1 THz, the frequency in a sine-shaped well of the limiting hop's r²SCAN height, length and mass. That leaves out the entropy and the number of equivalent hops, which can add two or more decades, and an error of 0.1 eV is 0.75 decades at 400 °C.", "one pair's passages over the highest saddle": {"100 °C": {"r²SCAN": -17.3, "PBEsol": -18.7, "RPBE": -15.0, "optB86b-vdW": -16.8}, "400 °C": {"r²SCAN": -4.0, "PBEsol": -4.7, "RPBE": -2.7, "optB86b-vdW": -3.7}, "800 °C": {"r²SCAN": 2.2, "PBEsol": 1.7, "RPBE": 3.0, "optB86b-vdW": 2.4}}, "one guest atom's, with equilibrium vacancies": {"100 °C": {"r²SCAN": -48.9, "PBEsol": -52.8, "RPBE": -44.0, "optB86b-vdW": -49.8}, "400 °C": {"r²SCAN": -21.5, "PBEsol": -23.6, "RPBE": -18.8, "optB86b-vdW": -22.0}, "800 °C": {"r²SCAN": -8.8, "PBEsol": -10.1, "RPBE": -7.1, "optB86b-vdW": -9.1}}}, "the lowest form, in r²SCAN": {"form": "The guest is on a site of Ru, 0.26 Å from its centre. Empty site: Ru (2.4 Å from the guest).", "guest's nearest atoms' distances, Å": {"Ru": [2.63, 2.63, 2.65, 2.65, 2.76, 2.76, 2.77, 2.87, 2.87, 2.87, 2.87]}, "guest's Bader charge, e": 0.73, "guest's Bader volume, Å³": 6.5, "guest's moment, μB": 0.0, "relaxation volume, Å³": -0.6, "atoms around the guest (x y z from it, Å)": "Ru -0.17 1.69 2.00; Ru -1.55 -0.70 2.00; Ru 1.27 -2.31 -0.23; Ru 2.64 0.05 -0.23; Ru -1.51 -2.30 -0.20; Ru 1.24 2.46 -0.20; Ru 1.23 -0.71 -2.38; Ru -1.48 -0.70 -2.36; Ru -1.50 2.44 -0.21; Ru -0.13 1.63 -2.36; Ru -2.87 0.08 -0.21"}, "the highest saddle, in r²SCAN": {"on a hop in which": "an atom of Ru moves 2.5 Å", "that atom's nearest atoms' distances, Å": {"Ru": [2.43, 2.44, 2.46, 2.49, 2.93, 2.96, 3.0, 3.02]}, "guest's nearest atoms' distances, Å": {"Ru": [2.63, 2.65, 2.68, 2.68, 2.7, 2.71, 2.8, 2.82, 2.84, 2.85, 2.94, 3.32]}, "guest's Bader charge, e": 0.74, "guest's Bader volume, Å³": 6.4, "guest's moment, μB": 0.0, "relaxation volume, Å³": 1.8, "atoms around the guest (x y z from it, Å)": "Ru 1.02 -0.85 2.27; Ru 1.16 -0.83 -2.23; Ru 1.18 -2.41 0.00; Ru 1.15 2.42 -0.01; Ru -0.22 1.57 -2.19; Ru -0.25 1.59 2.19; Ru -1.57 -0.79 -2.18; Ru -1.62 -0.78 2.17; Ru -1.59 2.35 -0.01; Ru -1.59 -2.37 -0.01; Ru -2.94 -0.01 -0.01; Ru 3.11 -0.44 1.07"}, "path": {"about": "Energies here are r²SCAN's with the quicker settings, over form A, which is the lowest with the final ones. These hops can be repeated without end, and each round advances the guest by 2.13 Å along [0 0 1] on average.", "forms": {"A": {"energy, eV": 0.0, "form": "The guest is on a site of Ru, 0.26 Å from its centre. Empty site: Ru (2.4 Å from the guest)."}, "B": {"energy, eV": 0.37, "form": "The guest is on a site of Ru, 0.01 Å from its centre. Empty site: Ru (4.6 Å from the guest)."}, "C": {"energy, eV": 0.11, "form": "The guest is on a site of Ru, 0.24 Å from its centre. Empty site: Ru (2.5 Å from the guest)."}}, "hops": [{"from": "A", "to": "B", "in which": "an atom of Ru moves 2.63 Å", "top, eV": 2.27}, {"from": "B", "to": "C", "in which": "an atom of Ru moves 2.5 Å", "top, eV": 2.37}, {"from": "C", "to": "B", "in which": "an atom of Ru moves 2.5 Å", "top, eV": 2.37}, {"from": "B", "to": "A", "in which": "an atom of Ru moves 2.63 Å", "top, eV": 2.27}, {"from": "A", "to": "A", "in which": "the guest moves 2.1 Å", "top, eV": 0.41}]}, "run_times": ["r²SCAN relaxation of the perfect supercell, in our DFT code (96 atoms): 94 s on 16 vCPUs (AMD EPYC).", "r²SCAN single points at the full cutoff, on the fine mesh with a search for lower electronic states, and on the coarse mesh, in our DFT code, 9 runs (95 to 96 atoms): 660 to 2,271 s each on 16 vCPUs (AMD EPYC).", "single points in PBEsol, RPBE, optB86b-vdW, in our DFT code, 4 runs (95 to 96 atoms): 179 to 4,884 s each on 8 vCPUs (AMD EPYC, Intel Xeon).", "relaxations of a reference crystal or molecule in each functional, in our DFT code, 4 runs (2 atoms): 6 to 15 s each on 8 vCPUs (AMD EPYC).", "a search for forms and paths with the learned potential PET-OMat-S 1.0, which only proposes structures (95 atoms): 226 s on 8 vCPUs (AMD EPYC).", "a stretch of the search for the lowest path, which is many r²SCAN relaxations and elastic bands, in our DFT code, 2 runs (95 atoms): 2,142 to 2,739 s each on 16 vCPUs (AMD EPYC).", "a search for single sites' forms with the learned potential PET-OMat-S 1.0, which only proposes structures, 2 runs (95 to 96 atoms): 70 to 113 s each on 4 vCPUs (AMD EPYC).", "r²SCAN relaxations of one site, in our DFT code, 2 runs (95 to 96 atoms): 80 to 116 s each on 8 vCPUs (AMD EPYC)."]}